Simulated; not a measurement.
{"material": "amorphous SiO₂/largely crystalline HfO₂ with an oxide layer of 50% Ge and 50% Sr", "family": "dipole layers between amorphous silica and largely crystalline hafnia", "design": {"dopant": "Ge", "codopant": "Sr", "share": 50}, "added_cations_1e14_per_cm2": {"Ge": 3.63, "Sr": 3.63}, "method": "Learned potentials made this structure. NEP89 quenched the two films, and PET-MAD relaxed them, and then, with every mass set to 25 u, melted the middle of the stack at 5000 K, held it at 3200 K for 4.5 ps, cooled it to 1400 K in 9 ps and then to 100 K, and relaxed it. r²SCAN at 500 eV (PAW, Γ point, dipole correction) then relaxed it for up to 12 steps, towards 0.12 eV/Å. Atoms tagged 0 stayed where the potentials put them, and those tagged 2 moved as one body. The undoped stacks' and crystalline oxides' values were calculated beforehand in the DFT code, with the same PAW files. A threshold shift is the vacuum step of a blank, which is the same stack with a layer of HfO₂, less this stack's.", "check_against_measurements": "This method missed its check: for six elements, differences between mean shifts were 0.32 V off, where 0.25 was allowed and predicting no change gives 0.44. That supports a large change's direction, and not its size. The other quantities are unchecked. No measured shift was compared for Ge. Measured with Sr alone, in other stacks: the most negative of five caps of unknown dose (Kirsch et al., Applied Physics Letters, 2008), whose shifts were 0.25 to 0.6 V in size (Sivasubramani et al., VLSI Symposium 2007).", "limits": "There is no silicon channel, gate metal or fixed charge, and the layer was put at the interface by hand. The potentials have no explicit long-range electrostatics. PET-MAD's energies favour large dipoles more than r²SCAN's do, so it probably exaggerates differences between layers. The slab's free faces can set its gap. The melt's height is fixed by an assumed volume for each oxide, which the added thickness mostly repeats.", "note": "This is one small glass. Its step scatters from glass to glass by 0.6 to 1.2 V, depending on the layer, so only the mean of many is a prediction. A state's shares are as the DFT code divides it among the atoms, and another division would give other shares.", "zero_of_the_shifts": "The blank only adds HfO₂ to HfO₂, which should shift nothing, yet its vacuum step lies 0.26 ± 0.05 V from that of the stack with no layer, for an unknown cause. So the zero of these shifts is unsure by about that much, and those from the blank were mostly more negative than the measured ones.", "threshold_shift_of_all_cells_V": {"mean": -0.64, "standard_error": 0.074, "cells": 128, "mean_from_the_stack_with_no_layer": -0.375}, "r2SCAN": {"vacuum_step_hafnia_less_silica_eV": -1.349, "slab_gap_eV": 3.472, "highest_filled_state_shares": {"Si": 0.04, "O": 0.94, "Hf": 0.0, "Sr": 0.02, "Ge": 0.0}, "lowest_empty_state_shares": {"Si": 0.0, "O": 0.46, "Hf": 0.53, "Sr": 0.0, "Ge": 0.0}, "threshold_shift_V": 0.728, "largest_force_left_eV_per_angstrom": 0.044, "dopants": {"Ge": {"effective_coordination_number": 3.94, "oxygen_bond_angstrom": 1.757, "share_of_its_oxygens_on_Si": 0.19, "share_of_its_oxygens_on_Hf": 0.75}, "Sr": {"effective_coordination_number": 5.22, "oxygen_bond_angstrom": 2.526, "share_of_its_oxygens_on_Si": 0.35, "share_of_its_oxygens_on_Hf": 0.7}}, "Si_O_Si_bridges": 42, "oxygens_on_one_Si": 12, "O_O_bonds": 0}, "structure_from_the_learned_potentials": {"cell_angstrom": [10.5, 10.5, 29.0], "elements": "Si O O Si Si O O O O Si O O O Si O Si O Si O O O O Si O Si Si Si Si O O Si O O O Si Si Si Si O O O O Si O O O Si O O O O O O O O Si O O O O O O O O O Si O Si O Si O Si O O O Hf O O Hf O Hf Hf Hf O O Hf Hf O Hf O O O Hf O Hf O O O O O Hf Hf O O Hf O Hf O O O O O O Hf Hf O O Hf O O O O O Hf O Hf O O O Hf O Hf O O O Hf Hf O O Hf O O O O Sr O O O Ge O Sr O O Sr O O O Ge Ge O O Ge O Sr", "tags": "01111010111010101101110001110011001101001000010100111111110111100010000121221121212121122221121111212221221111211112212212112222221221121211212111111111111111111111", "positions_angstrom": [[6.169, 8.598, 8.4], [1.726, 10.146, 12.876], [9.929, 3.232, 9.612], [1.505, 8.886, 13.895], [7.761, 5.948, 11.812], [3.147, 6.063, 6.641], [6.758, 7.354, 15.576], [7.966, 6.501, 5.898], [5.365, 8.251, 9.753], [9.208, 8.001, 13.808], [9.225, 7.758, 15.375], [3.481, 0.656, 8.061], [6.323, 5.356, 12.337], [1.668, 5.991, 7.332], [3.726, 9.764, 11.198], [1.436, 3.488, 6.032], [2.772, 7.887, 13.763], [3.086, 0.26, 12.282], [7.749, 8.847, 8.592], [7.718, 1.609, 13.694], [5.055, 1.397, 10.057], [2.181, 7.22, 11.296], [9.06, 3.06, 6.378], [9.16, 4.525, 7.022], [2.323, 1.757, 8.249], [10.074, 4.068, 10.972], [4.929, 4.515, 12.582], [1.03, 6.829, 10.209], [2.502, 4.258, 5.019], [5.231, 5.897, 5.241], [8.747, 7.724, 9.403], [8.599, 4.581, 11.5], [0.892, 1.212, 8.77], [1.892, 6.64, 8.811], [5.121, 8.896, 11.218], [0.528, 2.796, 13.732], [6.396, 6.218, 6.385], [3.275, 7.028, 12.478], [6.425, 4.864, 7.322], [9.197, 1.808, 7.411], [8.402, 6.85, 13.004], [5.918, 7.503, 7.241], [6.14, 3.351, 6.745], [2.119, 2.193, 6.696], [5.834, 2.175, 7.815], [2.979, 2.88, 9.256], [3.899, 4.96, 5.669], [4.747, 7.645, 12.188], [10.445, 3.09, 5.438], [4.702, 3.563, 5.996], [3.636, 5.485, 12.81], [2.881, 1.694, 11.558], [0.455, 5.394, 10.706], [0.163, 3.137, 12.182], [6.274, 9.725, 11.912], [3.864, 2.468, 10.54], [4.666, 3.693, 11.188], [8.981, 0.816, 9.842], [7.493, 2.953, 5.863], [5.019, 3.455, 13.796], [7.799, 6.922, 10.496], [10.257, 7.91, 10.116], [2.097, 2.855, 14.048], [9.209, 6.753, 8.229], [0.376, 6.528, 6.411], [5.028, 0.92, 8.48], [0.233, 8.087, 13.312], [9.854, 1.72, 8.894], [5.696, 10.062, 7.98], [9.309, 6.097, 6.781], [1.32, 4.409, 7.392], [1.594, 10.465, 16.635], [7.347, 10.128, 22.163], [5.559, 1.378, 15.785], [2.093, 2.392, 23.929], [5.597, 3.764, 22.453], [8.916, 3.634, 20.406], [7.484, 8.561, 18.212], [3.849, 6.347, 23.556], [3.6, 7.324, 18.757], [2.097, 3.762, 22.456], [3.873, 9.277, 19.137], [9.096, 9.014, 22.456], [4.652, 2.467, 17.966], [5.6, 5.202, 23.98], [7.671, 2.265, 19.838], [10.4, 7.447, 19.757], [7.345, 7.602, 21.972], [0.349, 6.349, 23.556], [0.344, 7.601, 21.972], [9.097, 7.643, 23.929], [5.557, 8.734, 20.319], [3.793, 2.083, 14.82], [5.598, 10.452, 23.979], [2.475, 6.113, 17.322], [4.401, 0.592, 19.756], [5.506, 5.814, 20.132], [6.953, 0.761, 18.404], [2.094, 7.642, 23.931], [3.728, 4.818, 18.438], [2.096, 9.013, 22.457], [7.348, 6.349, 23.555], [3.842, 7.601, 21.973], [1.332, 9.42, 15.411], [0.347, 1.099, 23.554], [0.347, 10.126, 22.166], [0.746, 0.048, 19.499], [3.94, 6.79, 16.131], [1.807, 1.637, 19.586], [8.552, 9.498, 13.568], [0.343, 2.35, 21.97], [2.446, 4.045, 20.432], [2.598, 1.121, 16.143], [8.471, 7.106, 17.039], [6.857, 7.311, 19.801], [9.097, 10.452, 23.979], [3.84, 2.35, 21.97], [5.762, 4.364, 18.439], [0.348, 4.878, 22.166], [2.098, 10.451, 23.98], [1.425, 6.201, 19.21], [5.594, 2.394, 23.925], [10.01, 8.26, 17.924], [3.458, 5.883, 20.182], [2.1, 5.201, 23.981], [3.847, 1.1, 23.554], [9.094, 2.394, 23.925], [3.847, 4.877, 22.166], [5.594, 7.643, 23.928], [9.097, 3.764, 22.454], [5.633, 4.592, 16.307], [7.348, 1.1, 23.552], [3.846, 10.126, 22.166], [2.157, 9.754, 18.001], [7.414, 3.332, 18.148], [5.596, 9.014, 22.455], [3.693, 2.37, 19.818], [7.342, 2.353, 21.969], [5.645, 3.243, 20.255], [8.676, 10.176, 17.934], [9.098, 5.202, 23.979], [9.512, 9.192, 20.275], [7.348, 4.879, 22.164], [1.145, 6.444, 15.827], [7.334, 1.288, 11.31], [10.446, 1.328, 14.23], [0.188, 0.403, 17.414], [4.063, 0.553, 13.574], [5.577, 6.343, 16.296], [10.196, 3.916, 14.636], [5.975, 9.556, 14.429], [8.739, 6.477, 19.533], [9.309, 1.074, 19.366], [0.381, 3.657, 19.174], [9.182, 5.208, 16.761], [1.972, 9.106, 20.336], [1.433, 4.258, 17.048], [8.881, 0.552, 14.381], [0.233, 4.962, 15.956], [4.807, 9.791, 17.401], [8.343, 0.212, 16.027], [5.423, 0.919, 17.504], [6.556, 6.261, 17.912], [7.422, 3.237, 15.499]]}, "structure_after_r2SCAN": {"cell_angstrom": [10.5, 10.5, 29.0], "elements": "Si O O Si Si O O O O Si O O O Si O Si O Si O O O O Si O Si Si Si Si O O Si O O O Si Si Si Si O O O O Si O O O Si O O O O O O O O Si O O O O O O O O O Si O Si O Si O Si O O O Hf O O Hf O Hf Hf Hf O O Hf Hf O Hf O O O Hf O Hf O O O O O Hf Hf O O Hf O Hf O O O O O O Hf Hf O O Hf O O O O O Hf O Hf O O O Hf O Hf O O O Hf Hf O O Hf O O O O Sr O O O Ge O Sr O O Sr O O O Ge Ge O O Ge O Sr", "tags": "01111010111010101101110001110011001101001000010100111111110111100010000121221121212121122221121111212221221111211112212212112222221221121211212111111111111111111111", "positions_angstrom": [[6.169, 8.598, 8.4], [1.632, 10.183, 12.766], [9.881, 3.247, 9.57], [1.424, 8.936, 13.804], [7.723, 5.978, 11.768], [3.147, 6.063, 6.641], [6.627, 7.438, 15.431], [7.966, 6.501, 5.898], [5.347, 8.258, 9.742], [9.144, 8.088, 13.705], [9.091, 7.913, 15.281], [3.481, 0.656, 8.061], [6.288, 5.387, 12.291], [1.668, 5.991, 7.332], [3.675, 9.788, 11.142], [1.436, 3.488, 6.032], [2.716, 7.965, 13.722], [3.012, 0.29, 12.212], [7.749, 8.847, 8.592], [7.67, 1.688, 13.603], [5.038, 1.432, 10.049], [2.158, 7.238, 11.28], [9.06, 3.06, 6.378], [9.16, 4.525, 7.022], [2.323, 1.757, 8.249], [10.034, 4.093, 10.922], [4.887, 4.564, 12.532], [1.016, 6.84, 10.196], [2.502, 4.258, 5.019], [5.231, 5.897, 5.241], [8.746, 7.736, 9.391], [8.573, 4.622, 11.458], [0.892, 1.212, 8.77], [1.892, 6.64, 8.811], [5.075, 8.93, 11.191], [0.456, 2.87, 13.669], [6.396, 6.218, 6.385], [3.242, 7.076, 12.47], [6.425, 4.864, 7.322], [9.197, 1.808, 7.411], [8.344, 6.896, 12.954], [5.918, 7.503, 7.241], [6.14, 3.351, 6.745], [2.119, 2.193, 6.696], [5.834, 2.175, 7.815], [2.985, 2.915, 9.202], [3.899, 4.96, 5.669], [4.712, 7.691, 12.175], [10.445, 3.09, 5.438], [4.702, 3.563, 5.996], [3.613, 5.539, 12.821], [2.842, 1.734, 11.495], [0.447, 5.398, 10.675], [0.105, 3.129, 12.105], [6.219, 9.782, 11.868], [3.846, 2.511, 10.504], [4.607, 3.769, 11.128], [8.999, 0.793, 9.829], [7.493, 2.953, 5.863], [4.978, 3.47, 13.712], [7.766, 6.94, 10.45], [10.245, 7.918, 10.109], [2.026, 2.968, 13.966], [9.209, 6.753, 8.229], [0.376, 6.528, 6.411], [5.028, 0.92, 8.48], [0.179, 8.086, 13.235], [9.854, 1.72, 8.894], [5.696, 10.062, 7.98], [9.309, 6.097, 6.781], [1.32, 4.409, 7.392], [1.428, 10.578, 16.509], [7.146, 10.24, 22.017], [5.454, 1.456, 15.687], [1.892, 2.504, 23.783], [5.396, 3.876, 22.307], [8.717, 3.753, 20.264], [7.307, 8.668, 18.069], [3.648, 6.46, 23.41], [3.408, 7.445, 18.639], [1.896, 3.874, 22.31], [3.681, 9.402, 19.021], [8.895, 9.126, 22.31], [4.468, 2.576, 17.808], [5.398, 5.314, 23.834], [7.487, 2.38, 19.702], [10.236, 7.58, 19.618], [7.144, 7.714, 21.826], [0.148, 6.461, 23.41], [0.143, 7.713, 21.826], [8.896, 7.756, 23.783], [5.37, 8.841, 20.177], [3.696, 2.148, 14.74], [5.398, 10.564, 23.833], [2.312, 6.227, 17.202], [4.21, 0.726, 19.606], [5.34, 5.933, 19.988], [6.784, 0.865, 18.283], [1.893, 7.754, 23.785], [3.552, 4.918, 18.309], [1.895, 9.125, 22.311], [7.148, 6.461, 23.409], [3.64, 7.713, 21.827], [1.201, 9.512, 15.299], [0.146, 1.212, 23.408], [0.146, 10.239, 22.02], [0.56, 0.191, 19.355], [3.793, 6.892, 16.031], [1.618, 1.771, 19.44], [8.563, 9.603, 13.401], [0.142, 2.463, 21.824], [2.254, 4.167, 20.29], [2.458, 1.218, 16.038], [8.314, 7.21, 16.909], [6.692, 7.437, 19.659], [8.896, 10.564, 23.833], [3.639, 2.463, 21.824], [5.593, 4.481, 18.292], [0.148, 4.99, 22.02], [1.896, 10.563, 23.834], [1.246, 6.314, 19.082], [5.393, 2.506, 23.779], [9.846, 8.387, 17.794], [3.298, 6.001, 20.048], [1.899, 5.313, 23.835], [3.646, 1.212, 23.408], [8.893, 2.506, 23.779], [3.646, 4.989, 22.02], [5.394, 7.755, 23.781], [8.896, 3.877, 22.308], [5.465, 4.695, 16.168], [7.147, 1.212, 23.406], [3.645, 10.239, 22.02], [1.971, 9.876, 17.884], [7.236, 3.44, 18.008], [5.395, 9.127, 22.309], [3.5, 2.508, 19.662], [7.141, 2.465, 21.823], [5.456, 3.36, 20.106], [8.506, 10.279, 17.82], [8.897, 5.314, 23.833], [9.287, 9.305, 20.134], [7.147, 4.992, 22.018], [0.982, 6.559, 15.708], [7.327, 1.306, 11.249], [10.393, 1.413, 14.213], [0.012, 0.534, 17.258], [3.953, 0.587, 13.525], [5.43, 6.447, 16.152], [10.094, 4.014, 14.504], [5.942, 9.695, 14.384], [8.58, 6.596, 19.389], [9.138, 1.2, 19.233], [0.187, 3.793, 19.044], [9.021, 5.313, 16.606], [1.762, 9.222, 20.198], [1.267, 4.363, 16.925], [8.828, 0.625, 14.29], [0.085, 5.07, 15.824], [4.621, 9.891, 17.288], [8.181, 0.229, 15.885], [5.248, 1.015, 17.402], [6.388, 6.378, 17.772], [7.271, 3.336, 15.361]]}, "run_times": ["melt and quench of 2 cells with the learned potential PET-MAD, 64 runs (164 atoms): 3,518 to 6,139 s each on 4 vCPUs (AMD EPYC).", "r²SCAN relaxation, 128 runs (164 atoms): 112 to 991 s each on 16 vCPUs (AMD EPYC, Intel Xeon).", "HSE06 single point, 4 runs (164 atoms): 433 to 729 s each on 16 vCPUs (AMD EPYC, Intel Xeon)."]}